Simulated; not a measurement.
{"formula": "Rb2KNpS4", "space_group": "P2/m", "property": "magnetic ordering temperature, exchange couplings and magnons", "method": {"name": "r²SCAN+rVV10 fit to collinear orders' energies, with a classical Monte Carlo", "program": "The DFT code and UppASD 6.0.2", "known_error": "Our tests had too few crystals with such spins to give its error."}, "notes": ["The couplings are from the energies of collinear orders, with the relaxed crystal held. 14 runs were made, in cells of up to 32 atoms. The k-meshes have 20 to 48 points.", "The Curie–Weiss temperature is much rougher than an ordering temperature, and can have the wrong sign where couplings compete.", "With the same couplings, quantum spins S would have mean-field and Curie–Weiss temperatures (S + 1)/S times as large as these classical ones.", "The remaining notes are on the crystal's structure and ground state.", "A partly filled 5f shell has several states in r²SCAN, and a calculation can end in one that is up to 0.1 eV per atom above the lowest, with another gap and another ranking of the magnetic orders.", "The ground state's moments on neptunium are the spins alone, without the orbital moments that spin–orbit coupling brings. The real moments on neptunium, and their order, may be quite different, or they may vanish.", "r²SCAN puts the filled 5f levels of neptunium too high and the empty ones too low, so the real gap may be much wider than r²SCAN's.", "With spin–orbit coupling a gap in r²SCAN+rVV10 is usually too narrow, so it needn't be nearer the real one than the gap without.", "r²SCAN+rVV10 can choose the wrong magnetic order, or give one to a crystal that really has none."], "caution": "Some of these results are doubtful; see the notes after them.", "structure": {"cell": {"a": 7.573, "b": 4.174, "c": 7.884, "beta": 108.25}, "sites": [["Rb", "1a", 0, 0, 0], ["Rb", "1e", 0.5, 0.5, 0], ["K", "1f", 0, 0.5, 0.5], ["Np", "1g", 0.5, 0, 0.5], ["S", "2m", 0.2937, 0, 0.6941], ["S", "2n", 0.2996, 0.5, 0.305]], "relaxed_in": "r²SCAN+rVV10", "starting_structure": "a calculated one from the Alexandria database"}, "values": {"neel_temperature_K": null}, "ground_state": {"method": "r²SCAN+rVV10", "program": "dft", "energy_above_hull_meV_per_atom": 61, "magnetic_order": "antiferromagnetic"}, "notes_on_the_results": {"notes": ["Because of the f moments of Np, none of the figures below is given as a value.", "They are fitted to E = −Σ J e·e over pairs of unit vectors, so a positive J favours parallel spins. There are 4 couplings, out to 8.3 Å, which take in those of longer bonds. Of the couplings, 2 are too small to tell from none, and taken as none. The fit misses the energies by 0.38 meV per spin, where those energies span 24 meV per spin. So large a misfit could hide weak couplings that matter, so the results are rough. The spins are Np 2.0 μB, by the orders' net moments. Spin–orbit coupling is left out, and the functional describes the f moments of Np badly, so what follows may be far from the truth.", "The chief couplings in meV, each with the first atom's number of such neighbours and how their spins lie: Np–Np +11.6 (2 at 4.17 Å, parallel), −0.33 (2 at 7.57 Å, opposed).", "All of one atom's couplings add up to: Np +23.8 meV. In such a sum each counts as positive where it favours this order. In the model, parallel spins lie 0.66 meV per spin above this order, with the structure held.", "In the model this order is stable against every small turn, so no spiral, canting or other order lies lower.", "In a classical Monte Carlo (UppASD) it orders at 15 K, against 92 K in mean field. In one direction its order has next to no stiffness, since its layers or chains are hardly coupled or since couplings cancel, and a lone layer or chain of such spins never quite orders. So the Monte Carlo's figure is only an estimate: the temperature at which the order spreads across the finite sample that was simulated, or across one of its layers. Whether and where the real crystal orders would depend on its anisotropy and on quantum fluctuations, which are left out. The Curie–Weiss temperature is +87 K for these classical spins.", "Magnons, by UppASD's linear spin-wave theory without anisotropy: their band is 47 meV wide, and long waves travel at 2.6 km/s in the fastest direction. The long waves' speed in the slowest direction couldn't be settled."]}, "run_times": {"this_property": ["r²SCAN+rVV10 single point, 14 runs (spin-polarised): from 30 s (16 atoms, 48 k-points) to 2.3 min (32 atoms, 20 k-points) on 16 vCPUs, summing to 18 min.", "UppASD, classical Heisenberg Monte Carlo temperature scan with the model's ground state and spin waves (2 spins and 4 couplings per cell, supercells of some thousands of spins): 21 s on 16 vCPUs (AMD EPYC).", "Together these used 4.8 vCPU-hours."]}}